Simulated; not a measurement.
{"title": "H₂O breaking the Ge–Ge back bond of (*Ge)₂(*GeH)GeF, on Ge(100)-(2×1), with one H on each dimer atom", "sort": "cleavage of a back bond", "process": "chemical etching, by neutral molecules or atoms in a vacuum, with no ions, light or solvent", "equation": "(*Ge)₂(*GeH)GeF + H₂O(g) → (*Ge)(*GeH)GeF(OH) + *GeH", "notation": "A star marks an atom that is bound to the rest of the solid, a dot a dangling bond, and (g) one molecule or atom in the gas.", "surface": "Ge(100)-(2×1), with one H on each dimer atom. On the reacting Ge atom, F took the place of H.", "molecules": ["H₂O, water"], "series": [{"series": "A molecule breaks one of a surface atom's bonds (the proton's relay: none; the surface: Ge(100)-(2×1), with one H on each dimer atom; the site: 1; the bond: to *Ge (a back bond); the atom's end groups: F; the atom's bonds to the solid: 3)", "what_changes": "the etchant", "here": "H₂O"}, {"series": "A molecule breaks one of a surface atom's bonds (the etchant: H₂O; the proton's relay: none; the surface: Ge(100)-(2×1), with one H on each dimer atom; the site: 1; the atom's end groups: F; the atom's bonds to the solid: 3; the kind of bond: one to the solid)", "what_changes": "the bond", "here": "to *Ge (a back bond)"}, {"series": "A molecule breaks one of a surface atom's bonds (the etchant: H₂O; the proton's relay: none; the surface: Ge(100)-(2×1), with one H on each dimer atom; the site: 1; the bond: to *Ge (a back bond); the atom's bonds to the solid: 3)", "what_changes": "the atom's end groups", "here": "F"}, {"series": "A molecule breaks one of a surface atom's bonds (the etchant: H₂O; the proton's relay: none; the atom's end groups: F; the atom's bonds to the solid: 3; the kind of bond: one to the solid)", "what_changes": "the surface and its site, and where an atom has unlike bonds the one that breaks", "here": "Ge(100)-(2×1), with one H on each dimer atom; site 1; (*Ge)₂(*GeH)GeF; bond to *Ge (a back bond)"}, {"series": "A molecule breaks one of a surface atom's bonds (the etchant: H₂O; the proton's relay: none; the surface: Ge(100)-(2×1), with one H on each dimer atom; the site: 1; the atom's end groups at first: F; the kind of bond: one to the solid; the earlier steps' gas: HF)", "what_changes": "the number of earlier steps on that atom, and where an atom has unlike bonds the one that breaks", "here": "0, (*Ge)₂(*GeH)GeF, bond to *Ge (a back bond)"}], "method": {"slab": "The slab was cut from the bulk crystal, with 7 atomic layers and an H-capped back. The lowest 2 layers and their H are held. For this record DFT relaxed all but the 32 held atoms of the slab's 80 (Ge₅₆H₂₃F), in a periodic cell of 11.31 by 11.31 Å at 90° (1.28 nm²) that is 25 Å high. The cell's sides and the held atoms' places were set beforehand, with our DFT code, another plane-wave PAW code.", "dft": "Plane-wave PAW DFT in VASP 6.6.1, with a cutoff of 500 eV, a 2×2 mesh of k-points shifted from Γ by 0.5 and 0.5 of a step, Gaussian smearing of 0.01 eV and a dipole correction. Each gas is one molecule in a box, at the same cutoff. The PAW datasets are VASP's F_GW_new, Ge_GW, Ge_d, H_GW and O_GW_new, whose projectors are applied in real space on slabs. Of an element's two, the one with the d shell as valence is for its atoms in the bonds that the search named, those that leave, those bound to N, O or F before the step, and a gas's. Structures were converged on r²SCAN+rVV10's own forces, to 0.03 eV/Å unless a doubt says otherwise, by our optimiser, in which a learned potential only chooses the next point. Each energy is then a single point from a fresh start, with its total moment held at a whole number. Where a closed shell on a slab had orbitals that polarise easily, or a narrow gap, a start with opposed moments was tried too, and a triplet if that won, if the gap was narrow or, in r²SCAN+rVV10, if one atom had filled and empty levels close together. A molecule with a small gap was tried at other total moments. Other methods began from r²SCAN+rVV10's moments, and on a slab kept an open shell's total. The lowest state is given, and that search can miss a lower one. The values in HSE06-D3(BJ), rev-vdW-DF2 and RPBE are such single points on r²SCAN+rVV10's structures, and not those methods' own minima or saddles. RPBE has no dispersion term, so can put a state that dispersion binds, as it does a large adsorbed molecule, far too high. Short launches in RPBE start each run, seed its spins, and print the charges of r²SCAN+rVV10's orbitals, which they then hold still. Their energies and forces, of which VASP can warn, aren't used. HSE06's exact exchange is on VASP's coarser grid (PRECFOCK = Fast), which by an estimate puts about 1% of such cases off by 0.02 to 0.05 eV, or over 10% of a small value.", "search": "Paths were searched with the potential PET-MAD (PET-MAD-S 1.6, learned from r²SCAN without spin), with D3(BJ) added. From 2 choices of reacting atoms it relaxed 101 poses with the bonds half made, tried to climb from 7 of them to saddles, and drove the bonds from 10 other starts, and found 17 paths, repeats included. 2 of the lowest paths were then tried in DFT. The record gives one that runs downhill from the gas if there is one, and otherwise the lowest, preferring those without side reactions. Each saddle has a negative curvature in DFT, and was followed down on both sides. A lower path, or another reaction altogether, may exist. Any barrier between the gas and the path's start wasn't searched for in DFT. Beside those counts, a second search from 26 new starts, with another learned potential, offered DFT one further path. The lowest product was also sought by a second search, from new starts.", "clusters": "A value “on a cluster” is the slab's in HSE06-D3(BJ), plus the named method's less HSE06-D3(BJ)'s on H17FGe9O, which is cut from each structure around the reacting atoms, with H on its 12 cut bonds. A gas is its own cluster. Those runs are PySCF's, all-electron and scalar-relativistic (X2C), with density fitting and no counterpoise correction. The functionals are in x2c-TZVPPall with added diffuse functions, and the VV10 and rVV10 terms are evaluated on densities that were converged without them. Whatever the cluster leaves out, such as most of a molecule's binding by dispersion, stays the hybrid's. As a test of the cut, the change from r²SCAN+rVV10 to HSE06-D3(BJ) in the barrier differs by 0.02 eV between cluster and slab, or 1% of that value. In six steps of deposition, ωB97M-V's values on a cluster lay a mean 0.07 eV (6%) from its values on the whole slab in our DFT code, mostly binding more, and 0.19 eV (25%) for one adsorption.", "zero_point_terms": "They are harmonic, from the vibrations of 13 atoms at and around the reacting bonds, with all the others held. DFT's are from central differences of 0.03 Å, which soften the turning of an X–H, so that a free H₂'s or HF's reads up to about 200i cm⁻¹. "}, "known_errors": ["Where 17 saddles from the same search were set against experiments, mostly for small molecules on silicon and metals, r²SCAN+rVV10's energy from the gas was off by 0.38 eV on average (70% of their mean size), and too low in 16. Against seven measured activation energies of eliminations from silanes, halodisilanes and germanes in the gas, r²SCAN+rVV10 with zero-point terms was off by 0.18 eV on average (8%), and missed our mark on the changes between like reactions (0.28 eV off, or about 100% of their mean size). On those molecules ωB97M-V (7%) and CCSD(T) (5%) met our marks. The highest step of one atom's removal didn't predict the measured activation energies of eight whole etches of Si and SiO₂, and missed our mark. Three of those, all by halogens or their atoms, had a stage for which no path to a stable product was found, and the other five were off by 0.8 eV on average (about 80%). These checks, and any counts of repeated searches, are from calculations in our DFT code, another code. The quickest 26 of 28 steps that were searched afresh in both codes had the same sort of outcome, though in one a search found only a part of the path. Their r²SCAN+rVV10 barriers and other energies differed by a mean 0.018 eV (under 2%), and by at most 0.05 eV but for two reaction energies (0.13 and 0.28 eV), whose searches probably found different products. The other 2 weren't compared.", "In a random 44 steps with a whole barrier, a harder search from another seed moved that by a mean 0.04 eV (3%), and lowered no highest saddle by over 0.05 eV, but in two it found only a barrier 0.3 or 0.5 eV (5 or 48%) higher. Of eight with a partial or stray path, it lowered one by 1.05 eV (75% of those barriers' mean). Of 11 with no barrier, it gave a saddle in one. ", "Energies are electronic ones, extrapolated to no smearing, with no zero-point, thermal or entropy terms and no spin–orbit coupling. They hold for this slab and coverage, and the slab's size wasn't varied for this case."], "reacting_bonds": {"mechanism_searched": "The reacting Ge atom gains OH, and the Ge atom from which it parts gains H.", "site_and_mechanism": "directly", "bonds_to_form": ["Ge49–O81", "Ge41–H82"], "bonds_to_break": ["O81–H82", "Ge49–Ge41"]}, "outcome": "One saddle was found on the path.", "values": [{"quantity": "barrier", "definition": "The energy of the saddle less that of the path's start.", "eV": {"r²SCAN+rVV10": 1.61, "HSE06-D3(BJ)": 1.76, "rev-vdW-DF2": 1.58, "RPBE": 1.7, "ωB97M-V on a cluster": 1.81}, "agreement": "The slab's 3 methods with dispersion span 0.18 eV, or 11% of r²SCAN+rVV10's value.", "zero_point_term_to_add_eV": {"r²SCAN+rVV10": -0.12}}, {"quantity": "saddle's energy from the gas", "definition": "The energy of the saddle less that of the reactants apart. It's negative where the saddle lies below the gas's level.", "eV": {"r²SCAN+rVV10": 1.15, "HSE06-D3(BJ)": 1.35, "rev-vdW-DF2": 1.16, "RPBE": 1.64, "ωB97M-V on a cluster": 1.39}, "agreement": "The slab's 3 methods with dispersion agree on the sign, and span 0.20 eV, or 17% of r²SCAN+rVV10's value. RPBE, without dispersion, has the same sign as r²SCAN+rVV10.", "zero_point_term_to_add_eV": {"r²SCAN+rVV10": -0.07}}, {"quantity": "reverse barrier", "definition": "The energy of the saddle less that of the path's end.", "eV": {"r²SCAN+rVV10": 0.86, "HSE06-D3(BJ)": 0.87, "rev-vdW-DF2": 0.79, "RPBE": 0.86, "ωB97M-V on a cluster": 1.01}, "agreement": "The slab's 3 methods with dispersion span 0.08 eV, or 9% of r²SCAN+rVV10's value.", "zero_point_term_to_add_eV": {"r²SCAN+rVV10": -0.06}}, {"quantity": "adsorption energy", "definition": "The energy of the path's start less that of the reactants apart. It's negative where the gas binds, before it reacts. Only places near the reacting sites were searched.", "eV": {"r²SCAN+rVV10": -0.46, "HSE06-D3(BJ)": -0.41, "rev-vdW-DF2": -0.42, "RPBE": -0.06, "ωB97M-V on a cluster": -0.43}, "agreement": "The slab's 3 methods with dispersion agree on the sign, and span 0.05 eV, or 11% of r²SCAN+rVV10's value. RPBE, without dispersion, has the same sign as r²SCAN+rVV10.", "zero_point_term_to_add_eV": {"r²SCAN+rVV10": 0.06}}, {"quantity": "reaction energy", "definition": "The energy of the path's end less that of the reactants apart. It's negative where the step releases energy. The product is the minimum in which this path ends, and may not be the lowest.", "eV": {"r²SCAN+rVV10": 0.29, "HSE06-D3(BJ)": 0.48, "rev-vdW-DF2": 0.38, "RPBE": 0.78, "ωB97M-V on a cluster": 0.38}, "agreement": "The slab's 3 methods with dispersion agree on the sign, and span 0.19 eV, or 66% of r²SCAN+rVV10's value. RPBE, without dispersion, has the same sign as r²SCAN+rVV10.", "zero_point_term_to_add_eV": {"r²SCAN+rVV10": -0.01}}], "rate_constants": {"about": "log₁₀ of rates in s⁻¹ over one saddle at one site, by harmonic transition-state theory. Each takes its method's energies, and r²SCAN+rVV10's quantum vibrations of the atoms that the zero-point terms cover, with those under 50 cm⁻¹ raised to that. The spread is that of the methods with dispersion. It isn't the whole error, since tunnelling, other paths, anharmonic motion and the other atoms' entropy are left out. None is given where a barrier is too low for the theory, or from a molecule that the method binds by under 3kT. They haven't been checked against measurements, and aren't rates of growth or etching.", "tables": [{"of": "From the gas over the saddle. It's for a free site and an ideal gas at 1 Torr, and holds while adsorbed molecules mostly desorb again. None is given where they would mostly fill the site.", "rates": [{"celsius": 25, "log10_per_second": {"r²SCAN+rVV10": -15.9, "HSE06-D3(BJ)": -19.2, "rev-vdW-DF2": -16.1, "RPBE": -24.2, "ωB97M-V on a cluster": -19.9}, "spread_in_decades": 4.0}, {"celsius": 250, "log10_per_second": {"r²SCAN+rVV10": -8.2, "HSE06-D3(BJ)": -10.1, "rev-vdW-DF2": -8.3, "RPBE": -12.9, "ωB97M-V on a cluster": -10.4}, "spread_in_decades": 2.2}, {"celsius": 600, "log10_per_second": {"r²SCAN+rVV10": -3.9, "HSE06-D3(BJ)": -5.0, "rev-vdW-DF2": -3.9, "RPBE": -6.7, "ωB97M-V on a cluster": -5.2}, "spread_in_decades": 1.3}]}, {"of": "From the path's start over the saddle. The molecule can desorb instead, so this doesn't rank gases by how readily they react.", "rates": [{"celsius": 25, "log10_per_second": {"r²SCAN+rVV10": -13.7, "HSE06-D3(BJ)": -16.2, "rev-vdW-DF2": -13.3, "RPBE": null, "ωB97M-V on a cluster": -17.2}, "spread_in_decades": 3.9}, {"celsius": 250, "log10_per_second": {"r²SCAN+rVV10": -3.1, "HSE06-D3(BJ)": -4.6, "rev-vdW-DF2": -2.9, "RPBE": null, "ωB97M-V on a cluster": -5.1}, "spread_in_decades": 2.2}, {"celsius": 600, "log10_per_second": {"r²SCAN+rVV10": 2.5, "HSE06-D3(BJ)": 1.6, "rev-vdW-DF2": 2.6, "RPBE": null, "ωB97M-V on a cluster": 1.3}, "spread_in_decades": 1.3}]}, {"of": "Backwards from the path's end over the saddle.", "rates": [{"celsius": 25, "log10_per_second": {"r²SCAN+rVV10": -0.9, "HSE06-D3(BJ)": -1.2, "rev-vdW-DF2": 0.3, "RPBE": -1.0, "ωB97M-V on a cluster": -3.5}, "spread_in_decades": 3.8}, {"celsius": 250, "log10_per_second": {"r²SCAN+rVV10": 5.0, "HSE06-D3(BJ)": 4.8, "rev-vdW-DF2": 5.7, "RPBE": 4.9, "ωB97M-V on a cluster": 3.5}, "spread_in_decades": 2.2}, {"celsius": 600, "log10_per_second": {"r²SCAN+rVV10": 8.1, "HSE06-D3(BJ)": 8.0, "rev-vdW-DF2": 8.5, "RPBE": 8.1, "ωB97M-V on a cluster": 7.2}, "spread_in_decades": 1.3}]}]}, "notes": ["A separate search over sites and conformers found no product of this equation alone that lies more than 0.05 eV below this path's."], "states": {"about": "All of these are r²SCAN+rVV10's, unless a key names another method. An atom's number is its place in the cell, and a bonded neighbour is any atom within about 1.3 times the sum of the covalent radii, which at a saddle can be a mere contact. Energies count from the surface before the step, with any arriving gas far away. An imaginary wavenumber is from DFT's curvature along a direction that the optimiser's model gave, so its size is roughly a lower limit. Stiff vibrations are the harmonic ones above 1300 cm⁻¹, of the atoms around the reacting bonds alone. A slab's gap and edges are those of the whole thin slab at its k-points, surface states and underside included, so they aren't the material's own. Those points omit Γ, so they can overstate even the slab's gap, and serve only to compare states. Where a molecule has no bound empty level, its LUMO is a state of its box. The dipole is the whole cell's, and is positive where its positive end is on top. Bader's charges are left out where their basins were doubtful, and on a slab with covalent bonds between like atoms, where their signs can mislead. Hirshfeld's are on another scale, and are usually several times smaller. ", "in_order": [{"state": "the surface before the step", "is": "a minimum", "lengths_Å": {"Ge49–Ge41": 2.45}, "stiff_vibrations_per_cm": [2088, 2091], "bonded_neighbours_Å": {"Ge41": "Ge56 2.45, Ge49 2.45, Ge36 2.45, Ge33 2.48", "Ge49": "F80 1.77, Ge41 2.45, Ge42 2.45, Ge52 2.51"}, "hirshfeld_charges_e": {"Ge41": -0.01, "Ge49": 0.18}, "gap_eV": {"r²SCAN+rVV10": 1.39, "HSE06-D3(BJ)": 1.75}, "band_edges_from_the_vacuum_eV": {"r²SCAN+rVV10": {"highest_filled": -5.22, "lowest_empty": -3.83}, "HSE06-D3(BJ)": {"highest_filled": -5.41, "lowest_empty": -3.66}}, "dipole_e_Å": -0.24}, {"state": "the arriving gas", "is": "a molecule of H₂O", "lengths_Å": {"O81–H82": 0.96}, "stiff_vibrations_per_cm": [1629, 3778, 3882], "bonded_neighbours_Å": {"O81": "H82 0.96, H83 0.96", "H82": "O81 0.96"}, "hirshfeld_charges_e": {"O81": -0.31, "H82": 0.15}, "homo_lumo_gap_eV": {"r²SCAN+rVV10": 7.19, "HSE06-D3(BJ)": 7.95}}, {"state": "the path's start", "is": "a minimum", "energy_eV": -0.46, "lengths_Å": {"Ge49–O81": 3.61, "Ge41–H82": 3.69, "O81–H82": 0.96, "Ge49–Ge41": 2.45}, "stiff_vibrations_per_cm": [1641, 2065, 2086, 3623, 3819], "bonded_neighbours_Å": {"Ge41": "Ge56 2.44, Ge49 2.45, Ge36 2.46, Ge33 2.47", "Ge49": "F80 1.80, Ge41 2.45, Ge42 2.45, Ge52 2.51", "O81": "H82 0.96, H83 0.97", "H82": "O81 0.96"}, "hirshfeld_charges_e": {"Ge41": 0.0, "Ge49": 0.18, "O81": -0.28, "H82": 0.14}, "gap_eV": {"r²SCAN+rVV10": 1.39, "HSE06-D3(BJ)": 1.75}, "dipole_e_Å": -0.08}, {"state": "the saddle", "is": "a saddle", "energy_eV": 1.15, "lengths_Å": {"Ge49–O81": 1.92, "Ge41–H82": 1.81, "O81–H82": 1.23, "Ge49–Ge41": 3.31}, "angles_deg": {"H82–O81–Ge49": 88, "Ge41–Ge49–O81": 64, "O81–H82–Ge41": 167, "Ge49–Ge41–H82": 40}, "imaginary_wavenumber_per_cm": 904, "stiff_vibrations_per_cm": [2041, 2078, 3712], "bonded_neighbours_Å": {"Ge41": "H82 1.81, Ge56 2.45, Ge33 2.45, Ge36 2.45", "Ge49": "F80 1.78, O81 1.92, Ge42 2.46, Ge52 2.49", "O81": "H83 0.97, H82 1.23, Ge49 1.92", "H82": "O81 1.23, Ge41 1.81"}, "hirshfeld_charges_e": {"Ge41": -0.05, "Ge49": 0.3, "O81": -0.2, "H82": 0.03}, "gap_eV": {"r²SCAN+rVV10": 1.28, "HSE06-D3(BJ)": 1.64}, "dipole_e_Å": 0.0}, {"state": "the path's end", "is": "a minimum", "energy_eV": 0.29, "lengths_Å": {"Ge49–O81": 1.79, "Ge41–H82": 1.54, "O81–H82": 2.36, "Ge49–Ge41": 3.55}, "stiff_vibrations_per_cm": [2033, 2080, 2104, 3765], "bonded_neighbours_Å": {"Ge41": "H82 1.54, Ge36 2.43, Ge56 2.43, Ge33 2.44", "Ge49": "O81 1.79, F80 1.80, Ge52 2.49, Ge42 2.51", "O81": "H83 0.97, Ge49 1.79", "H82": "Ge41 1.54"}, "hirshfeld_charges_e": {"Ge41": 0.05, "Ge49": 0.32, "O81": -0.31, "H82": -0.08}, "gap_eV": {"r²SCAN+rVV10": 1.42, "HSE06-D3(BJ)": 1.78}, "dipole_e_Å": -0.13}]}, "structures": {"about": "Positions in Å of the reacting groups and the atoms that hold them, with the vacuum along +z. The minima and saddles are r²SCAN+rVV10's. The slab is periodic in its plane, so two bonded atoms may be printed a cell apart.", "the path's start": "Ge33 2.81 5.66 12.73; Ge36 5.66 2.83 12.46; Ge41 4.29 4.15 14.01; Ge42 7.17 7.03 14.02; Ge49 6.21 5.10 15.19; Ge52 7.98 3.33 15.29; Ge56 3.36 2.28 15.28; F80 5.72 5.55 16.86; O81 2.94 5.77 16.58; H82 2.52 5.09 17.11; H83 3.88 5.75 16.86", "the saddle": "Ge33 2.80 5.61 12.70; Ge36 5.65 2.91 12.53; Ge41 4.30 4.25 14.08; Ge42 7.25 7.06 14.04; Ge49 6.98 5.30 15.73; Ge52 8.18 3.16 15.32; Ge56 3.32 2.32 15.21; F80 7.92 5.83 17.14; O81 5.31 5.44 16.67; H82 4.76 5.02 15.66; H83 5.22 4.81 17.40", "the path's end": "Ge33 2.76 5.66 12.65; Ge36 5.68 2.85 12.45; Ge41 4.19 4.12 13.89; Ge42 7.21 7.03 14.14; Ge49 6.89 5.27 15.89; Ge52 8.14 3.19 15.34; Ge56 3.36 2.32 15.30; F80 8.08 5.84 17.12; O81 5.47 5.19 16.99; H82 5.11 5.09 14.66; H83 5.80 5.39 17.88"}, "run_times": ["search for the step's paths with the learned potential PET-MAD and D3(BJ) (83 atoms): 741 s on 16 vCPUs (AMD EPYC).", "starts for a second search with the learned potential PET-MAD and D3(BJ) (83 atoms): 349 s on 8 vCPUs (AMD EPYC).", "searches for saddles and their ends with a learned potential, and not DFT (83 atoms): 53 s on one shared H100.", "single points on a second search's paths with the learned potential PET-MAD and D3(BJ) (83 atoms): 26 s on 4 vCPUs (AMD EPYC).", "search for the lowest product with the learned potential PET-MAD and D3(BJ) (83 atoms): 332 s on 16 vCPUs (AMD EPYC).", "first guesses at the step's saddles with the learned potential PET-MAD and D3(BJ) (83 atoms): 368 s on 16 vCPUs (AMD EPYC).", "relaxations with a learned potential, and not DFT (83 atoms): 38 s on one shared H100.", "checks of the proposed structures with the learned potential PET-MAD and D3(BJ) (83 atoms): 18 s on 8 vCPUs (AMD EPYC).", "single points of a molecule or a capped cluster in HSE06-D3(BJ), ωB97M-V, r²SCAN+rVV10, in a triple-zeta basis, in PySCF (25 atoms): 383 s on 16 vCPUs (AMD EPYC).", "single points of a molecule or a capped cluster in HSE06-D3(BJ), ωB97M-V, r²SCAN+rVV10, in a triple-zeta basis, in PySCF (3 atoms): 12 s on 8 vCPUs (AMD EPYC).", "single points of a molecule or a capped cluster in HSE06-D3(BJ), ωB97M-V, r²SCAN+rVV10, in a triple-zeta basis, in PySCF, 3 runs (28 atoms): 310 to 694 s each on 32 vCPUs (AMD EPYC)."]}